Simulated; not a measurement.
{"formula": "Sc2RuRh", "space_group": "P4/mmm", "property": "Bader charges", "method": {"name": "r²SCAN, with Bader's analysis of the density", "program": "our DFT code", "known_error": "In our tests on over 100 crystals, our DFT code's and VASP's mean charges of an element differed by 0.01 e in the median, and by about 0.3 e at most, in perchlorates, where our DFT code's match a calculation with all the electrons."}, "notes": ["A Bader charge is not an oxidation state: in a salt it's usually smaller, and in an alloy it also counts how the atoms share the space.", "Our own script averages the atoms' charges, and gives any maximum of the density on a bond between two like atoms of a non-metal or metalloid to those atoms.", "Electrons between the atoms, as in an electride, count as an atom's unless the density has a maximum there."], "values": {"mean_charges_e": {"Sc": 1.52, "Ru": -1.56, "Rh": -1.49}, "mean_basin_volumes_Å3": {"Sc": 10.0, "Ru": 22.6, "Rh": 22.8}}, "structure": {"cell": {"a": 3.201, "c": 6.391}, "sites": [["Sc", "2g", 0, 0, 0.245], ["Ru", "1c", 0.5, 0.5, 0], ["Rh", "1d", 0.5, 0.5, 0.5]], "relaxed_in": "r²SCAN", "starting_structure": "a calculated one from the Alexandria database"}, "ground_state": {"method": "r²SCAN", "program": "our DFT code", "energy_above_hull_meV_per_atom": 0, "magnetic_order": "none"}, "run_times": {"this_property": ["Our DFT code, r²SCAN single point with Bader charges (4 atoms, 3,150 k-points): 15 s on 4 vCPUs (AMD EPYC)."]}}